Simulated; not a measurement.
{"formula": "Li2AgLaCl6", "space_group": "R3", "property": "band gap", "method": {"name": "HSE06, without phonons or spin–orbit coupling, but for the values that name the coupling", "program": "dft"}, "notes": ["HSE06's band edges were sought on its k-mesh, at points where the ground state's bands lie at or near their edges, and where its own levels pointed to a narrower gap. So a place that symmetry doesn't fix is usually taken from those bands, and is only rough.", "The change that spin–orbit coupling makes to the gap is from HSE06 made self-consistent with it.", "Coordinates of k are in the reciprocal axes of the conventional cell."], "structure": {"cell": {"a": 6.735, "c": 17.957}, "sites": [["Li", "3a", 0, 0, 0], ["Li", "3a", 0, 0, 0.4968], ["Ag", "3a", 0, 0, 0.2119], ["La", "3a", 0, 0, 0.7017], ["Cl", "9b", 0.0087, 0.3779, 0.2608], ["Cl", "9b", 0.0104, 0.6256, 0.7614]], "relaxed_in": "r²SCAN", "starting_structure": "a calculated one from the Alexandria database"}, "values": {"band_gap_eV": 5.35, "gap_type": "indirect", "valence_top_at": "near k = (0, 0, 0.7)", "conduction_bottom_at": "zone-boundary point k = (0, 0.5, 1)", "least_direct_gap_eV": 5.51, "least_direct_gap_at": "zone-boundary point k = (0, 0.5, 1)", "band_gap_with_spin_orbit_eV": 5.32, "least_direct_gap_with_spin_orbit_eV": 5.48}, "ground_state": {"method": "r²SCAN", "program": "dft", "energy_above_hull_meV_per_atom": 59, "band_gap_eV": 3.87, "magnetic_order": "none"}, "notes_on_the_results": {"on_the_method": {"known_error": "In our tests on ten ionic halides to which it gave 4 to 6 eV, HSE06 was 1.1 to 2.6 eV narrower than the measured band gap."}}, "run_times": {"this_property": ["HSE06 single point with band energies (10 atoms, 3×3×3 k-mesh, bands at 4 k-points): 20 s on 16 vCPUs (Intel Xeon).", "r²SCAN+SOC single point with band energies (10 atoms, 3×3×3 k-mesh, with a search for the band edges over many further k-points): 4 s on 16 vCPUs (AMD EPYC).", "HSE06+SOC single point with band energies (10 atoms, 3×3×3 k-mesh, bands at 4 k-points): 68 s on 16 vCPUs (AMD EPYC).", "Together these used 25 vCPU-minutes."]}}